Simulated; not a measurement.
{"formula": "NiGaGe", "space_group": "F-43m", "property": "relaxed structure and formation energy", "method": {"name": "r²SCAN", "program": "dft", "known_error": "On alloys and other crystals with few anions or none in our tests, it missed measured formation enthalpies by 0.05 eV per atom and volumes by 1.5% on average. Its competing phases and elements may have used any of our builds. Put on one zero, their energies agreed within 0.13 meV per atom in nine of ten, but about one magnetic run in fifty ended in another state."}, "notes": ["A learned potential took the relaxation's first steps, and DFT finished it. No distortion of lower symmetry was looked for, except any that an order of spins or orbitals brings, so the crystal may be unstable against one.", "The hull is built from a list of measured and predicted phases of these elements, in the same method. Most of those were relaxed by a learned potential and then loosely by DFT, which in a few left the potential's cell as it was.", "In our tests the cohesive energies of 22 transition metals missed by 0.4 eV per atom on average, and a compound carries its elements' errors in proportion.", "The states at the Fermi level are averaged over about 0.1 eV.", "The formation energy is relative to ferromagnetic fcc Ni, α-Ga and diamond Ge.", "Our list of phases has no other structure of this formula, so none was compared."], "values": {"formation_energy_eV_per_atom": -0.266, "energy_above_hull_meV_per_atom": 30, "cohesive_energy_eV_per_atom": 4.06, "band_gap_eV": 0.0, "states_at_fermi_level_per_eV_per_atom": 0.33, "unenhanced_sommerfeld_coefficient_mJ_per_K2_per_mol_of_atoms": 0.78, "density_g_per_cm3": 7.51, "volume_Å3_per_atom": 14.82, "magnetic_order": "none", "dimensions_of_bonding": 3, "is_polar": false, "nearest_neighbours_Å": {"Ni–Ga": 2.44, "Ni–Ge": 2.44}, "neighbours": {"Ni": "4 Ga at 2.44 Å and 4 Ge at 2.44 Å", "Ga": "4 Ni at 2.44 Å and 6 Ge at 2.81 Å", "Ge": "4 Ni at 2.44 Å and 6 Ga at 2.81 Å"}, "shortest_distances_of_other_pairs_Å": {"Ni–Ni": 3.98, "Ga–Ga": 3.98, "Ge–Ge": 3.98}, "lowest_mixture_of_other_formulas": [{"formula": "Ni2Ga3", "space_group": "P-3m1", "share_of_atoms": 0.556, "formation_energy_eV_per_atom": -0.426, "structure_is_from": "the Materials Project"}, {"formula": "NiGe", "space_group": "Pnma", "share_of_atoms": 0.222, "formation_energy_eV_per_atom": -0.263, "structure_is_from": "the Materials Project"}, {"formula": "Ge", "share_of_atoms": 0.222}], "energy_above_that_mixture_meV_per_atom": 30}, "structure": {"cell": {"a": 5.624}, "sites": [["Ni", "4a", 0, 0, 0], ["Ga", "4c", 0.25, 0.25, 0.25], ["Ge", "4d", 0.75, 0.75, 0.75]], "relaxed_in": "r²SCAN", "before_relaxation": {"source": "a calculated one from the Open Quantum Materials Database", "space_group": "F-43m", "cell": {"a": 5.695}, "sites": [["Ni", "4a", 0, 0, 0], ["Ga", "4c", 0.25, 0.25, 0.25], ["Ge", "4d", 0.75, 0.75, 0.75]]}}, "notes_on_the_results": {"notes": ["The relaxed crystal is itself among the listed phases, one from OQMD.", "No lower state came from starting with parallel spins."]}, "run_times": {"relaxation_and_ground_state": ["The learned potential PET-OMat, first guess at the structure, which DFT may not use (3 atoms): 10 s on 4 vCPUs (Intel Xeon).", "r²SCAN single point, 4 runs (3 atoms): from 4 s (6×6×6 k-mesh, spin-polarised) to 10 s (9×9×9 k-mesh, spin-polarised, light settings) on 4 vCPUs (Intel Xeon), summing to 24 s.", "r²SCAN relaxation (3 atoms, 9×9×9 k-mesh, 5 steps): 4 s on 4 vCPUs (AMD EPYC).", "r²SCAN relaxation (3 atoms, 17×17×17 k-mesh, 4 steps): 3 s on one H100 GPU.", "r²SCAN single point with band energies (3 atoms, 1,024 k-points, bands at 177 k-points): 5 s on 4 vCPUs (AMD EPYC 9R45).", "Together these used 2.9 vCPU-minutes and 3 s of an H100."]}}